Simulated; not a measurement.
{"formula": "HoPO4", "space_group": "I4_1/amd", "property": "relaxed structure and ground state", "method": {"name": "vdW-DF-cx", "program": "VASP 6.6.1", "in_general": "The crystal is relaxed with density functional theory in VASP, a plane-wave PAW code, using vdW-DF-cx, a nonlocal van der Waals functional, with spin. DFT starts from a learned potential's guess (PET-MAD or PET-OMat) where that lies near the starting structure, and from the starting structure too where the guess goes far. A few collinear magnetic orders are tried wherever a moment survives, and the relaxation keeps the starting symmetry unless such an order lowers it. All this is at 0 K, for perfectly ordered crystals, without zero-point energy, spin–orbit coupling or a Hubbard U. VASP gives the energies, forces and stresses, and our own optimiser moves the atoms and the cell, with the stress corrected for the finite cutoff.", "caveats": ["Holding 4f in the core can leave false steps in formation energy against La and Lu, which keep it in the valence. We haven't measured them in vdW-DF-cx. A frozen 4f shell overstates the lanthanides' contraction. In our r²SCAN tests against measured cells, insulators' volumes were typically 2% too large with Pr or Nd and 1 to 2% too small with Dy to Tm, against 0.5% too large with Y, La or Lu.", "Our PAW files hold the 4f electrons of Ho in the core, as those of a trivalent ion, so its 4f moments and levels are left out unless a method treats that shell by name."]}, "notes": ["Ho is calculated as trivalent, with its 4f electrons held in the core, so their moment and levels are left out.", "Holding 4f in the core can leave false steps in formation energy against La and Lu, which keep it in the valence. We haven't measured them in vdW-DF-cx. A frozen 4f shell overstates the lanthanides' contraction. In our r²SCAN tests against measured cells, insulators' volumes were typically 2% too large with Pr or Nd and 1 to 2% too small with Dy to Tm, against 0.5% too large with Y, La or Lu."], "structure": {"origin_choice": 2, "cell": {"a": 6.861, "c": 6.002}, "sites": [["Ho", "4a", 0, 0.75, 0.125], ["P", "4b", 0, 0.25, 0.375], ["O", "16h", 0, 0.0736, 0.2135]], "relaxed_in": "vdW-DF-cx", "starting_structure": "a measured one from the Crystallography Open Database", "before_relaxation": {"space_group": "I4_1/amd", "origin_choice": 2, "cell": {"a": 6.877, "c": 6.018}, "sites": [["Ho", "4a", 0, 0.75, 0.125], ["P", "4b", 0, 0.25, 0.375], ["O", "16h", 0, 0.0757, 0.2165]]}}, "values": {"volume_Å3_per_atom": 11.77, "density_g_per_cm3": 6.11, "formation_energy_eV_per_atom": -3.156, "band_gap_eV": 6.12, "least_direct_gap_eV": 6.12, "magnetic_order_without_4f_moments": "none"}, "measured": ["Measured at an unlisted temperature: a = 6.877 Å and c = 6.018 Å (Ni et al., American Mineralogist 80, 21, 1995; COD 9001657). The relaxed volume is 0.7% smaller. In the measured cell, the relaxed fractional coordinates put every atom within 0.03 Å of its measured place."], "notes_on_the_results": {"notes": ["Relaxed HoPO₄: space group I4_1/amd, 12 atoms in the primitive cell, 11.77 Å³ per atom, 6.11 g/cm³", "Neighbours: Ho has 8 O (4 at 2.28 and 4 at 2.37 Å) [distorted HoO₈ triangular dodecahedron]. P has 4 O at 1.55 Å. O has 1 P at 1.55 Å and 2 Ho at 2.28 and 2.37 Å. The shortest Ho–Ho distance is 3.74 Å.", "Formation energy: −3.156 eV per atom, from hcp Ho (space group P6_3/mmc), black P (space group Cmce; measured enthalpies start from red P or else from white P, which lies higher) and O₂ molecules.", "Magnetism: no moments survive from a start with parallel spins. Ho's 4f moment is left out, since its 4f electrons are held in the core.", "Band gap (vdW-DF-cx): 6.12 eV, direct, at Γ."]}, "run_times": {"this_calculation": ["VASP, vdW-DF-cx single point, 2 runs (12 atoms): 57 s (144 k-points) and 60 s (32 k-points, spin-polarised, light settings) on 16 vCPUs (AMD EPYC).", "The learned potential PET-OMat, finite-difference Hessian to precondition DFT's relaxation (12 atoms): 11 s on 4 vCPUs (AMD EPYC).", "VASP, vdW-DF-cx relaxation (12 atoms, 32 k-points, 3 steps): 2.2 min on 16 vCPUs (Intel Xeon).", "VASP, vdW-DF-cx single point with band energies (12 atoms, 4×4×4 k-mesh, bands at 53 k-points): 53 s on 16 vCPUs (Intel Xeon).", "Together these used 81 vCPU-minutes."]}}